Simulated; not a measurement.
{"formula": "BaPt3Cu2", "space_group": "P6/mmm", "property": "electron–phonon coupling and superconductivity", "method": {"name": "Harmonic phonons and their coupling to the electrons by linear response in r²SCAN, without spin–orbit coupling, and then the isotropic Eliashberg equations, with an assumed μ* of 0.13, the conventional value (arXiv:cond-mat/9604124), which we take at the phonons' root mean square energy", "program": "dft", "known_error": "In our tests on 39 superconductors it gave 0.3 to 5.5 times the measured transition temperature, and typically 1.3 times, on 20 its λ was typically 1.5 times the value inferred from experiment, and a few metals that hardly superconduct, or don't, got transitions of up to 12 K."}, "notes": ["The mesh of phonons stands for a supercell 11 Å wide. The electrons' smearing of 0.4 eV, with which the phonons were calculated, can hide a weak charge-density wave. For the sums over the Fermi surface, the phonons and their coupling were interpolated onto a much denser mesh.", "Spin–orbit coupling is left out, which may matter with Pt.", "A transition temperature of zero means that none was found down to 0.1 K."], "caution": "Some of these results are doubtful; see the notes after them.", "values": {"electron_phonon_coupling_lambda": 0.21, "lambda_by_the_element_that_moves": {"Ba": 0.04, "Pt": 0.13, "Cu": 0.04}, "three_lowest_branches_share_of_lambda_percent": 28, "most_strongly_coupled_share_of_the_zone_that_gives_half_of_lambda_percent": 38, "superconducting_temperature_K": 0.0, "superconducting_temperature_at_other_mu_star_K": {"0.10": 0, "0.16": 0}, "superconducting_temperature_anisotropic_K": 0.0, "sommerfeld_coefficient_with_phonon_enhancement_mJ_per_K2_per_mol_of_formula_units": 5.3, "states_of_both_spins_at_fermi_level_per_eV_per_atom": 0.31, "plasma_energy_eV": 3.6, "root_mean_square_fermi_speed_1e6_m_per_s": 0.54, "coupling_weighted_logarithmic_mean_phonon_energy_meV": 11, "coupling_weighted_root_mean_square_phonon_energy_meV": 12, "lambda_times_mean_square_phonon_energy_meV2": 31, "phonon_energy_below_which_half_of_lambda_lies_meV": 11, "highest_phonon_energy_meV": 31}, "structure": {"cell": {"a": 5.518, "c": 4.102}, "sites": [["Ba", "1a", 0, 0, 0], ["Pt", "3g", 0.5, 0, 0.5], ["Cu", "2c", "1/3", "2/3", 0]], "relaxed_in": "r²SCAN", "starting_structure": "a calculated one from the Alexandria database"}, "ground_state": {"method": "r²SCAN", "program": "dft", "energy_above_hull_meV_per_atom": 0, "magnetic_order": "none"}, "notes_on_the_results": {"notes": ["The density of states is averaged over much less than 0.1 eV, and a mean over that range differs from it.", "With an eighth of the points on the mesh for the Fermi surface, λ comes out 3% lower. The full mesh's density of states is within 3% of the converged one. The phonons' own mesh wasn't refined. At q = (0, 0, 0.5) and q = (0.5, 0, 0.5) in the reciprocal axes of the cell that is given, where a distortion would double the primitive cell, the phonons are merely interpolated, so an instability there could be missed."]}, "run_times": {"this_property": ["r²SCAN single point, 2 runs (6 atoms): 7 s (96 k-points) and 21 s (972 k-points) on 4 vCPUs (Intel Xeon).", "r²SCAN relaxation (6 atoms, 441 k-points, 2 steps): 10 s on 4 vCPUs (Intel Xeon).", "r²SCAN DFPT electron–phonon coupling with its ground state, Boltzmann resistivity and Eliashberg equations (6 atoms, 324 k-points, 12-point q-mesh, 6,144-point fine k- and q-mesh): 4.6 min on 16 vCPUs (AMD EPYC).", "Together these used 76 vCPU-minutes."]}}